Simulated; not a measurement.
{"material": "amorphous Si₀.₇La₀.₃O₁.₈₅ on monolayer WS₂", "family": "amorphous insulators on monolayer channels", "design": {"channel": "WS2", "host": "Si", "guest": "La", "share": 0.3, "nitrogen": 0}, "what": "one cell of amorphous Si₀.₇La₀.₃O₁.₈₅", "formula": "La12O74Si28", "method": "Quenched from the melt with the learned potential PET-MAD, which also gave the vibrations, and relaxed with its cell in r²SCAN (our DFT code). The gap with vibrations is from one snapshot, so its difference from the gap at rest is noisy. A gap is at Γ. It passes over one filled level for every 20 anions, and up to as many empty ones that are spread over fewer than ten atoms. The optical permittivity is from r²SCAN in VASP.", "check_against_measurements": {"summary": "This method failed its check, against 20 barriers for holes by photoemission on MoS₂ and WS₂ of one or more layers. A change of insulator was 1.31 eV off (root mean square), where 0.5 was allowed and predicting no change gives 1.28. The values were 1.0 eV off, and the worst, one each of TiO₂ and ZnO, 2.5 eV. Three changes of channel on silica were 0.95 eV off, against 0.57. Six conduction edges by internal photoemission were from 0.4 eV too low to 1.4 eV too high. These figures are from before hydrogen was tethered to the anions in the melt. The channel's gap, which the barrier for electrons subtracts, is unchecked, as are the density, the permittivity and the bonds.", "properties": {}}, "caveats": ["By our own rule, a cell is partly crystallised if its cations' strongest Bragg peak is over half a perfect crystal's. Glassy ones have 0.15 to 0.4 of it, and some lie between.", "The hybrid's gaps of these glasses can miss those of real films by about 2 eV either way. Silica's is 9.9 eV against a measured 8.9 (Afanas'ev and Stesmans, 2000)."], "quench_ps": 13.8, "partly_crystallised": false, "density_g_cm3": 3.679, "optical_permittivity_zz": 2.792, "gap_ev": {"r2scan": 5.166, "hse06": 6.338, "dielectric_dependent_pbe0": 8.095, "dielectric_dependent_pbe0_with_vibrations": 7.85}, "cations": {"La": {"anions_around": 7.583, "median_bond_angstrom": 2.557}, "Si": {"anions_around": 4.0, "median_bond_angstrom": 1.624}}, "largest_force_left_ev_angstrom": 0.049, "structure_from_learned_potential": {"lattice_angstrom": [[11.816, 0.0, 0.0], [0.0, 11.816, 0.0], [0.0, 0.0, 11.816]], "sites_fractional": [["Si", 0.8702, 0.6755, 0.2556], ["La", 0.3747, 0.186, 0.2255], ["La", 0.9968, 0.9004, 0.1758], ["La", 0.0949, 0.2263, 0.3891], ["Si", 0.6443, 0.1634, 0.972], ["O", 0.3657, 0.0452, 0.8179], ["O", 0.5312, 0.4827, 0.3562], ["O", 0.5371, 0.0649, 0.3801], ["Si", 0.6863, 0.5978, 0.9256], ["O", 0.4835, 0.5749, 0.5978], ["O", 0.632, 0.5828, 0.8023], ["O", 0.242, 0.8784, 0.8952], ["Si", 0.6527, 0.3974, 0.0412], ["O", 0.9297, 0.2467, 0.9105], ["O", 0.3765, 0.7775, 0.1541], ["O", 0.1239, 0.2458, 0.0175], ["O", 0.7613, 0.9062, 0.4392], ["O", 0.3064, 0.3746, 0.2589], ["O", 0.951, 0.343, 0.3426], ["La", 0.536, 0.6435, 0.2148], ["O", 0.023, 0.9632, 0.6436], ["Si", 0.8728, 0.448, 0.3594], ["La", 0.3358, 0.4788, 0.4487], ["Si", 0.6252, 0.1688, 0.397], ["O", 0.1575, 0.0239, 0.4572], ["O", 0.3814, 0.731, 0.7725], ["Si", 0.5204, 0.2766, 0.6188], ["O", 0.1906, 0.8394, 0.2837], ["O", 0.4236, 0.9783, 0.2253], ["La", 0.9319, 0.4816, 0.8489], ["O", 0.8985, 0.112, 0.7431], ["Si", 0.9681, 0.0886, 0.6224], ["Si", 0.8375, 0.2206, 0.8065], ["O", 0.253, 0.7335, 0.5483], ["O", 0.9503, 0.9959, 0.3483], ["O", 0.4331, 0.9295, 0.9986], ["O", 0.0651, 0.6361, 0.5734], ["Si", 0.76, 0.7705, 0.4569], ["O", 0.4018, 0.3274, 0.5733], ["Si", 0.4239, 0.0516, 0.6933], ["O", 0.1848, 0.3644, 0.4916], ["Si", 0.8449, 0.7637, 0.9943], ["O", 0.2479, 0.5342, 0.6659], ["Si", 0.1885, 0.6531, 0.6381], ["Si", 0.2663, 0.7483, 0.8396], ["O", 0.8236, 0.3376, 0.7424], ["O", 0.5837, 0.2636, 0.3006], ["O", 0.4857, 0.9399, 0.6567], ["O", 0.4184, 0.5276, 0.127], ["Si", 0.3286, 0.9845, 0.9307], ["Si", 0.2858, 0.0568, 0.4798], ["O", 0.6656, 0.7151, 0.5355], ["O", 0.119, 0.1394, 0.8234], ["O", 0.5092, 0.1873, 0.9502], ["O", 0.5227, 0.8243, 0.3659], ["O", 0.5872, 0.8601, 0.1392], ["Si", 0.6219, 0.3984, 0.3033], ["O", 0.7401, 0.8524, 0.9805], ["O", 0.1783, 0.1409, 0.2044], ["O", 0.3655, 0.337, 0.8364], ["O", 0.8848, 0.7399, 0.5172], ["O", 0.5389, 0.4037, 0.9621], ["O", 0.7225, 0.1647, 0.861], ["O", 0.2752, 0.0737, 0.0202], ["O", 0.6883, 0.2663, 0.0531], ["O", 0.9753, 0.7439, 0.3057], ["O", 0.7388, 0.41, 0.3742], ["O", 0.6077, 0.2341, 0.5153], ["Si", 0.4391, 0.3066, 0.944], ["Si", 0.1646, 0.5978, 0.0263], ["Si", 0.1533, 0.1237, 0.0721], ["O", 0.0443, 0.5829, 0.9696], ["O", 0.6418, 0.4414, 0.1719], ["O", 0.8023, 0.9449, 0.1724], ["O", 0.0936, 0.3618, 0.8205], ["O", 0.8663, 0.0813, 0.5319], ["O", 0.312, 0.0841, 0.6133], ["La", 0.4625, 0.7702, 0.5688], ["Si", 0.7004, 0.929, 0.0878], ["Si", 0.8332, 0.0219, 0.4133], ["Si", 0.2585, 0.7341, 0.2297], ["O", 0.9599, 0.8297, 0.9691], ["O", 0.8806, 0.539, 0.2561], ["O", 0.8734, 0.5824, 0.6838], ["O", 0.8112, 0.6612, 0.9094], ["O", 0.5019, 0.1632, 0.6939], ["O", 0.756, 0.7063, 0.3308], ["O", 0.7435, 0.4716, 0.9694], ["O", 0.3146, 0.6425, 0.3127], ["O", 0.3121, 0.1666, 0.4038], ["O", 0.7466, 0.1186, 0.363], ["Si", 0.93, 0.6176, 0.5669], ["La", 0.6809, 0.5167, 0.6129], ["La", 0.4326, 0.5257, 0.7771], ["Si", 0.471, 0.9466, 0.3563], ["O", 0.0534, 0.1896, 0.5894], ["O", 0.5795, 0.3744, 0.6915], ["O", 0.3671, 0.3164, 0.0635], ["O", 0.8904, 0.5199, 0.4779], ["O", 0.061, 0.03, 0.0377], ["O", 0.6479, 0.047, 0.041], ["O", 0.3651, 0.9482, 0.4444], ["La", 0.0419, 0.9573, 0.8411], ["La", 0.2162, 0.2927, 0.6696], ["O", 0.158, 0.733, 0.7519], ["O", 0.2584, 0.6483, 0.9337], ["La", 0.088, 0.8436, 0.4601], ["Si", 0.0691, 0.2473, 0.8911], ["Si", 0.3234, 0.434, 0.1358], ["Si", 0.4532, 0.8869, 0.1251], ["O", 0.6116, 0.64, 0.0279], ["O", 0.2097, 0.4767, 0.0734], ["O", 0.1706, 0.6886, 0.1312], ["O", 0.8531, 0.7161, 0.1247]]}, "structure_after_r2scan": {"lattice_angstrom": [[11.86, 0.116, 0.003], [0.116, 11.733, -0.088], [0.003, -0.088, 11.798]], "sites_fractional": [["Si", 0.872, 0.6737, 0.2531], ["La", 0.373, 0.1871, 0.2256], ["La", 0.9973, 0.8975, 0.1733], ["La", 0.0928, 0.2239, 0.3904], ["Si", 0.6451, 0.1621, 0.9738], ["O", 0.3669, 0.0483, 0.8191], ["O", 0.5282, 0.4838, 0.3569], ["O", 0.539, 0.0647, 0.3807], ["Si", 0.684, 0.5987, 0.9249], ["O", 0.4846, 0.5737, 0.595], ["O", 0.6305, 0.5832, 0.8011], ["O", 0.246, 0.8799, 0.8969], ["Si", 0.6515, 0.3984, 0.0409], ["O", 0.9288, 0.2464, 0.9127], ["O", 0.3751, 0.7807, 0.1513], ["O", 0.1208, 0.2451, 0.0198], ["O", 0.7597, 0.9075, 0.4411], ["O", 0.307, 0.3786, 0.2592], ["O", 0.947, 0.3371, 0.3386], ["La", 0.5341, 0.6445, 0.2151], ["O", 0.0236, 0.9617, 0.6401], ["Si", 0.8714, 0.4464, 0.357], ["La", 0.3325, 0.4806, 0.448], ["Si", 0.6252, 0.1692, 0.3953], ["O", 0.1604, 0.0234, 0.4601], ["O", 0.3824, 0.7301, 0.7714], ["Si", 0.5201, 0.2772, 0.6195], ["O", 0.1892, 0.8441, 0.2829], ["O", 0.4246, 0.9796, 0.226], ["La", 0.9295, 0.4808, 0.851], ["O", 0.8996, 0.1104, 0.7442], ["Si", 0.9678, 0.089, 0.6225], ["Si", 0.8366, 0.2194, 0.8092], ["O", 0.2526, 0.7291, 0.5477], ["O", 0.9509, 0.9915, 0.3513], ["O", 0.4369, 0.9305, 0.9972], ["O", 0.0636, 0.6383, 0.5761], ["Si", 0.7596, 0.7706, 0.4558], ["O", 0.4013, 0.3306, 0.5767], ["Si", 0.4254, 0.0528, 0.6946], ["O", 0.1835, 0.3642, 0.4915], ["Si", 0.8442, 0.763, 0.993], ["O", 0.2458, 0.5335, 0.6679], ["Si", 0.1871, 0.6539, 0.6393], ["Si", 0.2687, 0.7487, 0.8405], ["O", 0.8212, 0.3365, 0.7451], ["O", 0.5844, 0.2641, 0.2987], ["O", 0.4876, 0.9387, 0.6585], ["O", 0.417, 0.5282, 0.1256], ["Si", 0.3314, 0.9866, 0.931], ["Si", 0.2877, 0.0565, 0.4803], ["O", 0.6663, 0.7139, 0.5333], ["O", 0.1187, 0.1346, 0.8257], ["O", 0.5105, 0.186, 0.9506], ["O", 0.5254, 0.8218, 0.3637], ["O", 0.5875, 0.8596, 0.1404], ["Si", 0.621, 0.3996, 0.3031], ["O", 0.7388, 0.8526, 0.9812], ["O", 0.1774, 0.1426, 0.2066], ["O", 0.3658, 0.3365, 0.8366], ["O", 0.8838, 0.7395, 0.5167], ["O", 0.5375, 0.4036, 0.9623], ["O", 0.7242, 0.1614, 0.8631], ["O", 0.2776, 0.0759, 0.0233], ["O", 0.6884, 0.2666, 0.0541], ["O", 0.9772, 0.7404, 0.3035], ["O", 0.7371, 0.4134, 0.3749], ["O", 0.6067, 0.237, 0.5138], ["Si", 0.4394, 0.3064, 0.9443], ["Si", 0.1647, 0.6003, 0.024], ["Si", 0.1533, 0.1228, 0.0739], ["O", 0.0452, 0.5869, 0.9663], ["O", 0.6414, 0.4435, 0.1727], ["O", 0.8013, 0.9416, 0.1759], ["O", 0.0913, 0.3592, 0.8229], ["O", 0.8655, 0.0833, 0.5326], ["O", 0.3143, 0.0861, 0.614], ["La", 0.4632, 0.7696, 0.5686], ["Si", 0.6997, 0.9282, 0.0911], ["Si", 0.8329, 0.021, 0.4143], ["Si", 0.2587, 0.7381, 0.2269], ["O", 0.9574, 0.8295, 0.9667], ["O", 0.8808, 0.5358, 0.2534], ["O", 0.8731, 0.5802, 0.6825], ["O", 0.8088, 0.6597, 0.908], ["O", 0.5037, 0.1633, 0.6931], ["O", 0.7579, 0.7072, 0.3285], ["O", 0.7409, 0.4714, 0.969], ["O", 0.3145, 0.6465, 0.3106], ["O", 0.3122, 0.1659, 0.4043], ["O", 0.7476, 0.119, 0.3621], ["Si", 0.9296, 0.617, 0.5667], ["La", 0.682, 0.5134, 0.6099], ["La", 0.4341, 0.5224, 0.7742], ["Si", 0.474, 0.9463, 0.3558], ["O", 0.0512, 0.1905, 0.5913], ["O", 0.58, 0.3747, 0.6929], ["O", 0.3665, 0.3165, 0.0633], ["O", 0.8936, 0.518, 0.476], ["O", 0.065, 0.0264, 0.0388], ["O", 0.6479, 0.0485, 0.0466], ["O", 0.3694, 0.9475, 0.4452], ["La", 0.0431, 0.9521, 0.8377], ["La", 0.2146, 0.2949, 0.6693], ["O", 0.1595, 0.7374, 0.7533], ["O", 0.2597, 0.6476, 0.9322], ["La", 0.0872, 0.8429, 0.4588], ["Si", 0.0676, 0.2445, 0.893], ["Si", 0.3227, 0.4363, 0.1358], ["Si", 0.4543, 0.8874, 0.1237], ["O", 0.6097, 0.6428, 0.0279], ["O", 0.2082, 0.4793, 0.0745], ["O", 0.1702, 0.6949, 0.1278], ["O", 0.8554, 0.7135, 0.1221]]}, "run_times": ["r²SCAN and HSE06 on the channel in our DFT code, 2 runs (3 to 12 atoms): 22 to 28 s each on 16 vCPUs (AMD EPYC, Intel Xeon).", "melt, quench and vibrations of the glass with PET-MAD, 6 runs (114 atoms): 1,766 to 1,977 s each on 4 vCPUs (AMD EPYC).", "r²SCAN relaxation of the glass in our DFT code, 6 runs (114 atoms): 134 to 541 s each on 16 vCPUs (AMD EPYC, Intel Xeon).", "levels of the glass in our DFT code, once with HSE06 and twice with dielectric-dependent PBE0, 6 runs (114 atoms): 305 to 503 s each on 16 vCPUs (AMD EPYC, Intel Xeon).", "melt and quench of the film with PET-MAD, 16 runs (126 atoms): 1,915 to 2,377 s each on 4 vCPUs (AMD EPYC).", "relaxation of the sheet on the film with PET-MAD and D3, 16 runs (162 atoms): 507 to 675 s each on 4 vCPUs (AMD EPYC).", "r²SCAN+rVV10 relaxation of the stack in our DFT code, 16 runs (162 atoms): 67 to 186 s each on 16 vCPUs (AMD EPYC, Intel Xeon)."]}